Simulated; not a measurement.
{"formula": "PuPt5", "space_group": "F-43m", "property": "orbital make-up of the electronic states", "method": {"name": "r²SCAN, with Löwdin's projections of the states", "program": "our DFT code", "known_error": "In our tests on 61 crystals, our DFT code and VASP agreed within 0.05 eV on a centre and 1 point on a share nine times in ten, but another choice of orbitals often changes a share by 10 to 60% of itself, and typically moves a centre by 0.1 eV, or by 0.3 for an early metal's d and 0.7 for a metal's p."}, "notes": ["Our DFT code projects the states on free atoms' orbitals, made orthogonal by Löwdin's method, and our own script averages over energy, so counts and shares are approximate.", "A shell's centre is the mean energy of the middle 80% of its filled states, over all its element's atoms, and its marks are the means around their 10% and 90% points. Its count includes its share of the bonds, so a formally empty shell has one too.", "Energies are from the Fermi level, and states are counted down to −12 eV, or −17 for Pu 6d. A shell may have gaps between its marks, so its centre is a mean and needn't be a level. Weight in a distant band can pull a mark far out, and the centre too.", "In reality the 5f states of Pu are much changed by spin–orbit coupling and by correlation, which are left out, so their figures are only a rough guide.", "Densities of states are of both spins, and are converged to about 5%, except beside narrow peaks and in dips. Those at the Fermi level are averaged over about 0.1 eV, so beside a steep edge they take in its tail.", "The rest of the states lies in shells that aren't named, such as most elements' outer s, or in no orbital, as between the atoms. Most metals' empty p shells aren't projected on, so their neighbours' counts and shares take in part of that weight.", "The d shell of Pu is wide enough to take in part of the neighbours' states, so its weight in the filled states and at the Fermi level can be too high.", "These states are calculated without spin–orbit coupling, which would split Pt 5d.", "The remaining notes are on the crystal's structure and ground state.", "A real form can lie above another if it is made at high pressure or temperature. DFT can also misrank two forms, as r²SCAN puts rutile above anatase, and hcp Co above bcc.", "A partly filled 5f shell has several states in r²SCAN, and a calculation can end in one that is up to 0.1 eV per atom above the lowest, with another gap and another ranking of the magnetic orders. In our tests, r²SCAN's volumes for metals with moments on plutonium ran from 6% too small to 10% too large.", "The ground state's moments on plutonium are the spins alone, without the orbital moments that spin–orbit coupling brings. The real moments on plutonium, and their order, may be quite different, and in many such metals they vanish.", "DFT can miss strong correlation in the 5f bands of plutonium, so the real states at the Fermi level may be quite different.", "r²SCAN can give a metal moments that are too large, or that the real one lacks, and can choose the wrong order."], "caution": "The crystal's structure or ground state is in some doubt; see the notes after the results.", "structure": {"cell": {"a": 7.49}, "sites": [["Pu", "4a", 0, 0, 0], ["Pt", "4c", 0.25, 0.25, 0.25], ["Pt", "16e", 0.6245, 0.6245, 0.6245]], "relaxed_in": "r²SCAN", "starting_structure": "a calculated one from the Materials Project"}, "values": {"filled_shells": {"Pu 6d": {"electrons_per_atom": 2.8, "centre_eV": -3.28, "lower_mark_eV": -6.2, "upper_mark_eV": -0.5}, "Pu 5f": {"electrons_per_atom": 5.1, "centre_eV": -1.38, "lower_mark_eV": -2.7, "upper_mark_eV": -0.4}, "Pt 5d": {"electrons_per_atom": 8.9, "centre_eV": -3.01, "lower_mark_eV": -5.6, "upper_mark_eV": -0.7}}, "states_at_the_fermi_level_per_eV_per_atom": 0.85, "mean_states_per_eV_per_atom_in_ranges_from_the_fermi_level": {"−1.5 to 0 eV": 1.79, "−0.3 to 0 eV": 1.08, "0 to 0.3 eV": 0.84, "0 to 1.5 eV": 0.61}, "shares_at_the_fermi_level_percent": {"Pt 5d": 55, "Pu 5f": 25, "Pu 6d": 9, "the rest": 12}, "states_at_the_fermi_level_per_eV_per_atom_of_its_element": {"Pu 6d": 0.45, "Pu 5f": 1.27, "Pt 5d": 0.56}}, "ground_state": {"method": "r²SCAN", "program": "our DFT code", "energy_above_hull_meV_per_atom": 88, "magnetic_order": "antiferromagnetic"}, "notes_on_the_results": {"notes": ["Within 1.5 eV of the Fermi level the density of states, per eV and atom and averaged over about 0.1 eV, is highest (2.46) at −1.35 eV. It stays above half of that from −2.48 to −0.33 eV, which reaches beyond those 1.5 eV. Within 1.5 eV of the Fermi level it is lowest (0.20) at +1.30 eV.", "The remaining notes are on the crystal's structure and ground state.", "The crystal lies 88 meV per atom above another structure of this formula, in space group P6/mmm.", "In its magnetic order, a distortion strains the crystal by up to 0.3%, which is averaged out in the structure that is given."]}, "run_times": {"this_property": ["Our DFT code, r²SCAN single point with density of states (12 atoms, 245 k-points, 1,521-point k-mesh for the density of states, spin-polarised): 62 s on 16 vCPUs (AMD EPYC)."]}}